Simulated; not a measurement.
{"formula": "TaCu5Zn4", "space_group": "P4/mmm", "property": "relaxed structure and formation energy", "method": {"name": "r²SCAN", "program": "dft", "known_error": "On alloys and other crystals with few anions or none in our tests, it missed measured formation enthalpies by 0.05 eV per atom and volumes by 1.5% on average. Its competing phases and elements may have used any of our builds. Put on one zero, their energies agreed within 0.13 meV per atom in nine of ten, but about one magnetic run in fifty ended in another state."}, "notes": ["A learned potential took the relaxation's first steps, and DFT finished it. No distortion of lower symmetry was looked for, except any that an order of spins or orbitals brings, so the crystal may be unstable against one.", "The values with spin–orbit coupling rest on a further run, with no atom moved. All the others leave it out.", "The hull is built from a list of measured and predicted phases of these elements, in the same method. Most of those were relaxed by a learned potential and then loosely by DFT, which in a few left the potential's cell as it was.", "In our tests the cohesive energies of 22 transition metals missed by 0.4 eV per atom on average, and a compound carries its elements' errors in proportion.", "The states at the Fermi level are averaged over about 0.1 eV.", "A label such as Cu1 counts that element's sites, in the structure's order.", "The formation energy is relative to bcc Ta, fcc Cu and hcp Zn.", "Our list of phases has no other structure of this formula, so none was compared."], "values": {"formation_energy_eV_per_atom": -0.07, "energy_above_hull_meV_per_atom": 35, "cohesive_energy_eV_per_atom": 3.4, "band_gap_eV": 0.0, "states_at_fermi_level_per_eV_per_atom": 0.35, "unenhanced_sommerfeld_coefficient_mJ_per_K2_per_mol_of_atoms": 0.83, "density_g_per_cm3": 9.78, "volume_Å3_per_atom": 12.9, "magnetic_order": "none", "formation_energy_with_spin_orbit_eV_per_atom": -0.069, "band_gap_with_spin_orbit_eV": 0.0, "states_at_fermi_level_with_spin_orbit_per_eV_per_atom": 0.36, "dimensions_of_bonding": 3, "is_polar": false, "nearest_neighbours_Å": {"Cu–Zn": 2.52, "Ta–Cu": 2.73}, "neighbours": {"Ta": "8 Cu at 2.73 Å and 4 Ta at 2.83 Å [cuboctahedron]", "Cu1": "8 Zn at 2.53 Å and 4 Cu at 2.83 Å", "Cu2": "4 Zn at 2.52 Å, 4 Ta at 2.73 Å and 4 Cu at 2.83 Å", "Cu3": "8 Zn (4 at 2.53 and 4 at 2.54 Å) and 4 Cu at 2.83 Å", "Zn1": "8 Cu (4 at 2.52 and 4 at 2.54 Å) and 4 Zn at 2.83 Å", "Zn2": "8 Cu at 2.53 Å and 4 Zn at 2.83 Å"}, "shortest_distances_of_other_pairs_Å": {"Ta–Zn": 3.38}, "lowest_mixture_of_other_formulas": [{"formula": "Cu3Zn", "space_group": "Pm-3m", "share_of_atoms": 0.544, "formation_energy_eV_per_atom": -0.076, "structure_is_by_analogy": true}, {"formula": "Cu5Zn8", "space_group": "I-43m", "share_of_atoms": 0.239, "formation_energy_eV_per_atom": -0.126, "structure_is_from": "the Materials Project"}, {"formula": "Ta6Zn7", "space_group": "R-3m", "share_of_atoms": 0.217, "formation_energy_eV_per_atom": -0.154, "structure_is_from": "the Materials Project"}], "energy_above_that_mixture_meV_per_atom": 35}, "structure": {"cell": {"a": 2.834, "c": 16.067}, "sites": [["Ta", "1a", 0, 0, 0], ["Cu", "1d", 0.5, 0.5, 0.5], ["Cu", "2h", 0.5, 0.5, 0.1157], ["Cu", "2h", 0.5, 0.5, 0.3075], ["Zn", "2g", 0, 0, 0.2104], ["Zn", "2g", 0, 0, 0.4039]], "relaxed_in": "r²SCAN", "before_relaxation": {"source": "a calculated one from the Alexandria database", "space_group": "P4/mmm", "cell": {"a": 2.919, "c": 15.77}, "sites": [["Ta", "1a", 0, 0, 0], ["Cu", "1d", 0.5, 0.5, 0.5], ["Cu", "2h", 0.5, 0.5, 0.1152], ["Cu", "2h", 0.5, 0.5, 0.3072], ["Zn", "2g", 0, 0, 0.2097], ["Zn", "2g", 0, 0, 0.4036]]}}, "notes_on_the_results": {"notes": ["No lower state came from starting with parallel or opposed spins."]}, "run_times": {"relaxation_and_ground_state": ["The learned potential PET-MAD, first guess at the structure, which DFT may not use (10 atoms): 17 s on 4 vCPUs (AMD EPYC).", "r²SCAN single point, 8 runs (10 atoms): from 10 s (324 k-points, light settings) to 19 s (324 k-points, spin-polarised, light settings) on 4 vCPUs (AMD EPYC), summing to 1.9 min.", "r²SCAN single point, 4 runs (20 atoms, spin-polarised, light settings): from 10 s (196 k-points) to 21 s (200 k-points) on 16 vCPUs (AMD EPYC), summing to 58 s.", "r²SCAN relaxation, 2 runs (10 atoms): 10 s (324 k-points, 6 steps) and 12 s (676 k-points, 5 steps) on 16 vCPUs (AMD EPYC).", "r²SCAN single point with band energies (10 atoms, 392 k-points, bands at 175 k-points): 10 s on 16 vCPUs (AMD EPYC).", "r²SCAN single point with density of states (10 atoms, 162 k-points, 1,296-point k-mesh for the density of states): 20 s on 4 vCPUs (AMD EPYC).", "r²SCAN+SOC single point with density of states (10 atoms, 162 k-points, 1,296-point k-mesh for the density of states): 24 s on 16 vCPUs (AMD EPYC).", "Together these used 40 vCPU-minutes."]}}